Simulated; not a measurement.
{"formula": "LaTaN3", "space_group": "C2/m", "property": "band gap", "method": {"name": "HSE06, without phonons or spin–orbit coupling, but for the values that name the coupling", "program": "dft", "known_error": "In our tests on 150 semiconductors to which it gave 1 to 4 eV, HSE06 missed the measured gap by 0.3 eV on average, and was up to about 1 eV too narrow in ionic ones."}, "notes": ["HSE06's band edges were sought on its k-mesh, at points where the ground state's bands lie at or near their edges, and where its own levels pointed to a narrower gap. So a place that symmetry doesn't fix is usually taken from those bands, and is only rough.", "The change that spin–orbit coupling makes to the gap is from HSE06 made self-consistent with it.", "Coordinates of k are in the reciprocal axes of the conventional cell."], "caution": "The crystal's structure or ground state is in some doubt; see the notes after the results.", "structure": {"cell": {"a": 14.783, "b": 3.755, "c": 5.989, "beta": 107.05}, "sites": [["La", "4i", 0.0903, 1, 0.2906], ["Ta", "4i", 0.3388, 1, 0.1221], ["N", "4i", 0.1906, 1, 0.0249], ["N", "4i", 0.3705, 1, 0.4495], ["N", "4i", 0.4639, 1, 0.0497]], "relaxed_in": "r²SCAN", "starting_structure": "a calculated one from the Alexandria database"}, "values": {"band_gap_eV": 2.54, "gap_type": "indirect", "valence_top_at": "near k = (0.99, 0.44, 0)", "conduction_bottom_at": "near k = (0.47, 0, −0.2)", "least_direct_gap_eV": 2.75, "least_direct_gap_at": "near k = (0.61, 0, −0.2)", "band_gap_with_spin_orbit_eV": 2.54, "least_direct_gap_with_spin_orbit_eV": 2.74}, "ground_state": {"method": "r²SCAN", "program": "dft", "energy_above_hull_meV_per_atom": 81, "band_gap_eV": 1.95, "band_gap_with_spin_orbit_eV": 1.95, "magnetic_order": "none"}, "notes_on_the_results": {"notes": ["The remaining notes are on the crystal's structure and ground state.", "The crystal's relaxation began in space group P-1 with 10 atoms in the primitive cell, and ended within 0.03 Å of the higher symmetry of space group C2/m.", "Another structure of this formula, one from the Materials Project in space group P2_1/c, lies 22 meV per atom below the crystal."]}, "run_times": {"this_property": ["HSE06 single point with band energies, 2 runs (10 atoms): 5 s (30 k-points, bands at 3 k-points) and 10 s (72 k-points, bands at 9 k-points) on 16 vCPUs (AMD EPYC).", "HSE06+SOC single point with band energies (10 atoms, 30 k-points, bands at 3 k-points): 73 s on 16 vCPUs (AMD EPYC).", "Together these used 23 vCPU-minutes."]}}